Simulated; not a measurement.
{"formula": "Ba3YIr2O9", "space_group": "P6_3/mmc", "property": "shifts of the vibrations at Γ with pressure", "method": {"name": "harmonic modes at Γ, from force constants by displacements in r²SCAN, in cells with 2% less and more volume, with the shape and atoms relaxed, in the same magnetic order", "program": "The DFT code, with our own scripts for the modes and their slopes", "known_error": "In our only test on a metal, Sb, the slope was nearly twice the measured one, while in 14 insulators without moments, half of 62 measured slopes, all under 10 cm⁻¹ per GPa, were met within 0.4."}, "notes": ["A Grüneisen parameter is −d ln ν/d ln V, and a slope is that times the frequency over the bulk modulus, both at zero pressure and 0 K.", "Under 50 cm⁻¹ neither a Grüneisen parameter nor a slope counts as a value, since a small error in the forces can change them much.", "In our tests, two codes' Grüneisen parameters differed by up to 0.15 for lines above 170 cm⁻¹, and mostly by up to 0.4 for those from 90 to 150, and none under 90 was compared. For a line near 90 cm⁻¹ that pressure softens fast, they were −5.9 and −4.4.", "In our tests on 20 non-magnetic metals in r²SCAN, 1.5 times the k-points along each axis changed the highest line's Grüneisen parameter by 3% or less in 18, and by 10 and 14% in the other two.", "The k-points can move a metal's low modes far: in our tests a denser mesh raised one by half in one metal, and made a large imaginary one real in another.", "The values leave out spin–orbit coupling.", "The remaining notes are on the crystal's structure and ground state.", "Without a U, r²SCAN can turn an insulating oxide or halide with moments into a metal.", "r²SCAN can give a metal moments that are too large, or that the real one lacks, and can choose the wrong order."], "caution": "Some of these results are doubtful; see the notes after them.", "structure": {"cell": {"a": 5.885, "c": 14.542}, "sites": [["Ba", "2b", 0, 0, 0.25], ["Ba", "4f", "1/3", "2/3", 0.0926], ["Y", "2a", 0, 0, 0], ["Ir", "4f", "1/3", "2/3", 0.6648], ["O", "6h", 0.5086, 0.0172, 0.25], ["O", "12k", 0.1766, 0.3532, 0.5873]], "relaxed_in": "r²SCAN", "starting_structure": "a calculated one from the Materials Project"}, "values": {"highest_mode_slope_cm-1_per_GPa": 8.3, "highest_mode_gruneisen_parameter": 1.4, "least_gruneisen_parameter_of_modes_from_50_cm-1": 0.32, "modes": [{"frequency_cm-1": 50, "symmetry": "E2u", "allowed_in": "neither Raman nor infrared", "gruneisen_parameter": null, "slope_cm-1_per_GPa": null, "kinetic_energy_and_motion": "Ba 36%, Ir 27%, O 24%"}, {"frequency_cm-1": 63, "symmetry": "E2g", "allowed_in": "Raman", "gruneisen_parameter": 2.0, "slope_cm-1_per_GPa": 0.9, "kinetic_energy_and_motion": "Ba 72%, Ir 21%"}, {"frequency_cm-1": 70, "symmetry": "E1g", "allowed_in": "Raman", "gruneisen_parameter": 1.2, "slope_cm-1_per_GPa": 0.7, "kinetic_energy_and_motion": "O 50%, Ir 32%, Ba 18%; turns Ir₂O₉ groups"}, {"frequency_cm-1": 71, "symmetry": "B1g", "allowed_in": "neither Raman nor infrared", "gruneisen_parameter": 3.5, "slope_cm-1_per_GPa": 1.9, "kinetic_energy_and_motion": "Ba 99%"}, {"frequency_cm-1": 72, "symmetry": "B2u", "allowed_in": "neither Raman nor infrared", "gruneisen_parameter": 3.8, "slope_cm-1_per_GPa": 2.0, "kinetic_energy_and_motion": "Ba 100%"}, {"frequency_cm-1": 73, "symmetry": "A2u", "allowed_in": "infrared", "gruneisen_parameter": 4.3, "slope_cm-1_per_GPa": 2.4, "kinetic_energy_and_motion": "Ba 72%, Ir 17%"}, {"frequency_cm-1": 80, "symmetry": "A1g", "allowed_in": "Raman", "gruneisen_parameter": 3.4, "slope_cm-1_per_GPa": 2.0, "kinetic_energy_and_motion": "Ba 99%"}, {"frequency_cm-1": 90, "symmetry": "E1u", "allowed_in": "infrared", "gruneisen_parameter": 3.0, "slope_cm-1_per_GPa": 2.0, "kinetic_energy_and_motion": "Ba 91%"}, {"frequency_cm-1": 91, "symmetry": "A2g", "allowed_in": "neither Raman nor infrared", "gruneisen_parameter": 3.1, "slope_cm-1_per_GPa": 2.1, "kinetic_energy_and_motion": "O 100%; turns Ir₂O₉ groups"}, {"frequency_cm-1": 93, "symmetry": "A2u", "allowed_in": "infrared", "gruneisen_parameter": 2.6, "slope_cm-1_per_GPa": 1.8, "kinetic_energy_and_motion": "Ba 83%"}, {"frequency_cm-1": 99, "symmetry": "B1g", "allowed_in": "neither Raman nor infrared", "gruneisen_parameter": 2.1, "slope_cm-1_per_GPa": 1.6, "kinetic_energy_and_motion": "Ba 98%"}, {"frequency_cm-1": 100, "symmetry": "E2g", "allowed_in": "Raman", "gruneisen_parameter": 2.3, "slope_cm-1_per_GPa": 1.8, "kinetic_energy_and_motion": "Ba 88%"}, {"frequency_cm-1": 103, "symmetry": "E2u", "allowed_in": "neither Raman nor infrared", "gruneisen_parameter": 3.3, "slope_cm-1_per_GPa": 2.6, "kinetic_energy_and_motion": "Ba 62%, Ir 19%, O 18%"}, {"frequency_cm-1": 105, "symmetry": "E1g", "allowed_in": "Raman", "gruneisen_parameter": 3.0, "slope_cm-1_per_GPa": 2.4, "kinetic_energy_and_motion": "Ba 81%"}, {"frequency_cm-1": 105, "symmetry": "E1u", "allowed_in": "infrared", "gruneisen_parameter": 3.5, "slope_cm-1_per_GPa": 2.8, "kinetic_energy_and_motion": "Ba 65%, Ir 24%"}, {"frequency_cm-1": 115, "symmetry": "E2g", "allowed_in": "Raman", "gruneisen_parameter": 2.9, "slope_cm-1_per_GPa": 2.5, "kinetic_energy_and_motion": "Ba 36%, Ir 33%, O 31%"}, {"frequency_cm-1": 121, "symmetry": "B1g", "allowed_in": "neither Raman nor infrared", "gruneisen_parameter": 1.6, "slope_cm-1_per_GPa": 1.4, "kinetic_energy_and_motion": "Ir 80%, O 17%; shifts Ir₂O₉ groups"}, {"frequency_cm-1": 132, "symmetry": "E2g", "allowed_in": "Raman", "gruneisen_parameter": 1.0, "slope_cm-1_per_GPa": 1.0, "kinetic_energy_and_motion": "O 78%, Ir 19%; bends Ir₂O₉ groups"}, {"frequency_cm-1": 136, "symmetry": "B1u", "allowed_in": "neither Raman nor infrared", "gruneisen_parameter": 1.8, "slope_cm-1_per_GPa": 1.8, "kinetic_energy_and_motion": "O 100%; turns Ir₂O₉ groups"}, {"frequency_cm-1": 164, "symmetry": "E1u", "allowed_in": "infrared", "gruneisen_parameter": 1.2, "slope_cm-1_per_GPa": 1.5, "kinetic_energy_and_motion": "O 91%; bends Ir₂O₉ groups"}, {"frequency_cm-1": 175, "symmetry": "B2u", "allowed_in": "neither Raman nor infrared", "gruneisen_parameter": 1.56, "slope_cm-1_per_GPa": 2.0, "kinetic_energy_and_motion": "Y 61%, Ir 24%"}, {"frequency_cm-1": 202, "symmetry": "B2g", "allowed_in": "neither Raman nor infrared", "gruneisen_parameter": 0.98, "slope_cm-1_per_GPa": 1.5, "kinetic_energy_and_motion": "O 100%; bends Ir₂O₉ groups"}, {"frequency_cm-1": 222, "symmetry": "E2u", "allowed_in": "neither Raman nor infrared", "gruneisen_parameter": 0.96, "slope_cm-1_per_GPa": 1.6, "kinetic_energy_and_motion": "Y 64%, O 34%"}, {"frequency_cm-1": 225, "symmetry": "E1u", "allowed_in": "infrared", "gruneisen_parameter": 1.54, "slope_cm-1_per_GPa": 2.6, "kinetic_energy_and_motion": "Y 76%, O 18%"}, {"frequency_cm-1": 230, "symmetry": "A2u", "allowed_in": "infrared", "gruneisen_parameter": 1.63, "slope_cm-1_per_GPa": 2.8, "kinetic_energy_and_motion": "Y 86%"}, {"frequency_cm-1": 232, "symmetry": "E1g", "allowed_in": "Raman", "gruneisen_parameter": 0.32, "slope_cm-1_per_GPa": 0.6, "kinetic_energy_and_motion": "O 52%, Ir 48%; bends Ir₂O₉ groups"}, {"frequency_cm-1": 235, "symmetry": "A1u", "allowed_in": "neither Raman nor infrared", "gruneisen_parameter": 0.86, "slope_cm-1_per_GPa": 1.5, "kinetic_energy_and_motion": "O 100%; bends Ir₂O₉ groups"}, {"frequency_cm-1": 245, "symmetry": "E2u", "allowed_in": "neither Raman nor infrared", "gruneisen_parameter": 0.82, "slope_cm-1_per_GPa": 1.5, "kinetic_energy_and_motion": "O 46%, Ir 34%, Y 20%; bends Ir₂O₉ groups"}, {"frequency_cm-1": 251, "symmetry": "A1g", "allowed_in": "Raman", "gruneisen_parameter": 1.12, "slope_cm-1_per_GPa": 2.1, "kinetic_energy_and_motion": "Ir 77%, O 23%; bends Ir₂O₉ groups"}, {"frequency_cm-1": 253, "symmetry": "E2g", "allowed_in": "Raman", "gruneisen_parameter": 1.36, "slope_cm-1_per_GPa": 2.6, "kinetic_energy_and_motion": "O 94%; bends Ir₂O₉ groups"}, {"frequency_cm-1": 260, "symmetry": "E1u", "allowed_in": "infrared", "gruneisen_parameter": 1.25, "slope_cm-1_per_GPa": 2.4, "kinetic_energy_and_motion": "O 89%; bends Ir₂O₉ groups"}, {"frequency_cm-1": 275, "symmetry": "B2u", "allowed_in": "neither Raman nor infrared", "gruneisen_parameter": 1.21, "slope_cm-1_per_GPa": 2.5, "kinetic_energy_and_motion": "Ir 41%, Y 38%, O 21%; bends Ir₂O₉ groups"}, {"frequency_cm-1": 308, "symmetry": "E2u", "allowed_in": "neither Raman nor infrared", "gruneisen_parameter": 0.74, "slope_cm-1_per_GPa": 1.7, "kinetic_energy_and_motion": "O 86%; bends Ir₂O₉ groups"}, {"frequency_cm-1": 317, "symmetry": "E1u", "allowed_in": "infrared", "gruneisen_parameter": 0.96, "slope_cm-1_per_GPa": 2.3, "kinetic_energy_and_motion": "O 92%; bends Ir₂O₉ groups"}, {"frequency_cm-1": 318, "symmetry": "A2g", "allowed_in": "neither Raman nor infrared", "gruneisen_parameter": 0.95, "slope_cm-1_per_GPa": 2.3, "kinetic_energy_and_motion": "O 100%; bends Ir₂O₉ groups"}, {"frequency_cm-1": 323, "symmetry": "A2u", "allowed_in": "infrared", "gruneisen_parameter": 0.36, "slope_cm-1_per_GPa": 0.9, "kinetic_energy_and_motion": "O 87%; bends Ir₂O₉ groups"}, {"frequency_cm-1": 324, "symmetry": "B1u", "allowed_in": "neither Raman nor infrared", "gruneisen_parameter": 0.89, "slope_cm-1_per_GPa": 2.2, "kinetic_energy_and_motion": "O 100%; bends Ir₂O₉ groups"}, {"frequency_cm-1": 338, "symmetry": "E1g", "allowed_in": "Raman", "gruneisen_parameter": 0.74, "slope_cm-1_per_GPa": 1.9, "kinetic_energy_and_motion": "O 93%; bends Ir₂O₉ groups"}, {"frequency_cm-1": 344, "symmetry": "B2u", "allowed_in": "neither Raman nor infrared", "gruneisen_parameter": 0.57, "slope_cm-1_per_GPa": 1.5, "kinetic_energy_and_motion": "O 72%, Ir 28%; bends Ir₂O₉ groups"}, {"frequency_cm-1": 345, "symmetry": "E2g", "allowed_in": "Raman", "gruneisen_parameter": 0.79, "slope_cm-1_per_GPa": 2.1, "kinetic_energy_and_motion": "O 96%; bends Ir₂O₉ groups"}, {"frequency_cm-1": 358, "symmetry": "B1g", "allowed_in": "neither Raman nor infrared", "gruneisen_parameter": 0.49, "slope_cm-1_per_GPa": 1.3, "kinetic_energy_and_motion": "O 96%; bends Ir₂O₉ groups"}, {"frequency_cm-1": 384, "symmetry": "A1g", "allowed_in": "Raman", "gruneisen_parameter": 0.55, "slope_cm-1_per_GPa": 1.6, "kinetic_energy_and_motion": "O 82%, Ir 18%; bends Ir₂O₉ groups"}, {"frequency_cm-1": 423, "symmetry": "E2u", "allowed_in": "neither Raman nor infrared", "gruneisen_parameter": 0.85, "slope_cm-1_per_GPa": 2.7, "kinetic_energy_and_motion": "O 96%; stretches Ir–O antisymmetrically"}, {"frequency_cm-1": 425, "symmetry": "E1g", "allowed_in": "Raman", "gruneisen_parameter": 0.87, "slope_cm-1_per_GPa": 2.8, "kinetic_energy_and_motion": "O 96%; stretches Ir–O antisymmetrically"}, {"frequency_cm-1": 432, "symmetry": "A2u", "allowed_in": "infrared", "gruneisen_parameter": 0.66, "slope_cm-1_per_GPa": 2.1, "kinetic_energy_and_motion": "O 89%; stretches Ir–O"}, {"frequency_cm-1": 437, "symmetry": "B1g", "allowed_in": "neither Raman nor infrared", "gruneisen_parameter": 0.67, "slope_cm-1_per_GPa": 2.2, "kinetic_energy_and_motion": "O 88%; stretches Ir–O"}, {"frequency_cm-1": 554, "symmetry": "E2g", "allowed_in": "Raman", "gruneisen_parameter": 0.78, "slope_cm-1_per_GPa": 3.2, "kinetic_energy_and_motion": "O 91%; stretches Ir–O"}, {"frequency_cm-1": 554, "symmetry": "E1u", "allowed_in": "infrared", "gruneisen_parameter": 0.8, "slope_cm-1_per_GPa": 3.3, "kinetic_energy_and_motion": "O 90%; stretches Ir–O"}, {"frequency_cm-1": 597, "symmetry": "E1u", "allowed_in": "infrared", "gruneisen_parameter": 2.23, "slope_cm-1_per_GPa": 10.0, "kinetic_energy_and_motion": "O 95%; stretches Ir–O antisymmetrically"}, {"frequency_cm-1": 610, "symmetry": "B2u", "allowed_in": "neither Raman nor infrared", "gruneisen_parameter": 0.61, "slope_cm-1_per_GPa": 2.8, "kinetic_energy_and_motion": "O 95%; stretches Ir–O symmetrically"}, {"frequency_cm-1": 612, "symmetry": "A1g", "allowed_in": "Raman", "gruneisen_parameter": 0.47, "slope_cm-1_per_GPa": 2.2, "kinetic_energy_and_motion": "O 97%; stretches Ir–O symmetrically"}, {"frequency_cm-1": 613, "symmetry": "E2g", "allowed_in": "Raman", "gruneisen_parameter": 2.22, "slope_cm-1_per_GPa": 10.2, "kinetic_energy_and_motion": "O 96%; stretches Ir–O antisymmetrically"}, {"frequency_cm-1": 613, "symmetry": "E2u", "allowed_in": "neither Raman nor infrared", "gruneisen_parameter": 2.06, "slope_cm-1_per_GPa": 9.5, "kinetic_energy_and_motion": "O 97%; stretches Ir–O antisymmetrically"}, {"frequency_cm-1": 617, "symmetry": "A2u", "allowed_in": "infrared", "gruneisen_parameter": 1.99, "slope_cm-1_per_GPa": 9.2, "kinetic_energy_and_motion": "O 96%; stretches Ir–O symmetrically"}, {"frequency_cm-1": 629, "symmetry": "E1g", "allowed_in": "Raman", "gruneisen_parameter": 2.09, "slope_cm-1_per_GPa": 9.9, "kinetic_energy_and_motion": "O 98%; stretches Ir–O antisymmetrically"}, {"frequency_cm-1": 634, "symmetry": "B2u", "allowed_in": "neither Raman nor infrared", "gruneisen_parameter": 1.89, "slope_cm-1_per_GPa": 9.0, "kinetic_energy_and_motion": "O 98%; stretches Ir–O symmetrically"}, {"frequency_cm-1": 783, "symmetry": "B1g", "allowed_in": "neither Raman nor infrared", "gruneisen_parameter": 1.43, "slope_cm-1_per_GPa": 8.4, "kinetic_energy_and_motion": "O 97%; stretches Ir–O symmetrically"}, {"frequency_cm-1": 788, "symmetry": "A1g", "allowed_in": "Raman", "gruneisen_parameter": 1.4, "slope_cm-1_per_GPa": 8.3, "kinetic_energy_and_motion": "O 98%; stretches Ir–O symmetrically"}], "bulk_modulus_GPa": 133, "percent_change_of_axes_for_1_percent_of_volume": {"a": 0.37, "c": 0.26}}, "ground_state": {"method": "r²SCAN", "program": "dft", "energy_above_hull_meV_per_atom": 0, "magnetic_order": "ferromagnetic", "kind_of_order_is_decided_in_this_method": false}, "notes_on_the_results": {"notes": ["If it's really a metal, free electrons largely hide the infrared lines.", "A separate calculation of its harmonic spectrum, by frozen waves, found no imaginary mode at its own wavevectors.", "The remaining notes are on the crystal's structure and ground state.", "The magnetic order is undecided, since the lowest states are too close to rank with confidence.", "Spin–orbit coupling takes the ground state's density of states at the Fermi level from 0.29 to 0.36 per eV per atom."]}, "run_times": {"this_property": ["r²SCAN relaxation in a fixed cell, 5 runs (30 atoms, 324 k-points, spin-polarised): from 43 s (2 steps) to 2.0 min (6 steps) on 16 vCPUs (AMD EPYC), summing to 6.4 min.", "r²SCAN finite-difference Γ-point phonons with their ground state, 3 runs (30 atoms, 324 k-points, spin-polarised): 63 to 72 min each on 16 vCPUs (AMD EPYC), summing to 3.4 h.", "Together these used 56 vCPU-hours."]}}